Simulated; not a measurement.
{"formula": "Na2PtH4", "space_group": "I4/mmm", "property": "thermal expansion", "method": {"name": "the quasi-harmonic approximation to first order (Grüneisen's relation), by finite displacements in r²SCAN", "program": "The DFT code for the forces and stresses, with our own scripts for the phonons and their sums", "known_error": "In our test of r²SCAN on 31 insulators without moments, mostly simple and all bonded in three dimensions, the mean coefficient near 300 K was typically 9% from the measured one, and nine in ten were within 20%, while the seven whose axes were compared, all uniaxial, were typically 1 × 10⁻⁶/K off along an axis and 4 at worst, which a crystal that expands more may exceed."}, "notes": ["The phonons are frozen waves at 3 special wavevectors, in supercells of up to 28 atoms, with the crystal pulled and pushed by up to 0.8%.", "The modes and the stiffness are kept as at 0 K, so above 300 K a real crystal's coefficient usually rises further than these do.", "The listed modes are at the volume of 0 K, and their Grüneisen parameters are for pressure from all sides. A single mode's is less sure than a group's, above all at a low frequency.", "Left out are defects, melting and other changes of phase, and any anharmonicity beyond the modes' shift with strain.", "A mean coefficient is over the directions, and at one temperature unless a range is named. The bulk moduli are Reuss's bound. Those at 0 and 300 K are the static lattice's at those temperatures' volumes, so they have only the softening that comes from swelling. The modes are grouped by frequency, and their Grüneisen parameters are weighted by heat capacity. Those, the thermal pressures and any compliances are at the volume of 0 K with zero-point motion, and the mean coefficient is the thermal pressure over three times the modulus there.", "Wavevectors q are in the reciprocal axes of the conventional cell.", "The values leave out spin–orbit coupling.", "The remaining notes are on the crystal's structure and ground state.", "The gap in r²SCAN is typically 20 to 30% too narrow, by our tests.", "With spin–orbit coupling a gap in r²SCAN is usually too narrow, so it needn't be nearer the real one than the gap without."], "caution": "Some of these results are doubtful; see the notes after them.", "structure": {"cell": {"a": 5.209, "c": 6.627}, "sites": [["Na", "4d", 0, 0.5, 0.25], ["Pt", "2a", 0, 0, 0], ["H", "8h", 0.2231, 0.2231, 0]], "relaxed_in": "r²SCAN", "starting_structure": "a measured one, of the deuterated compound, from the Crystallography Open Database"}, "values": {"mean_linear_expansion_at_300_K_1e-6_per_K": 41, "expansion_by_axis_at_300_K_1e-6_per_K": {"a": 36, "b": 36, "c": 50}, "thermal_pressure_by_axis_at_300_K_MPa_per_K": {"a": 2.6, "b": 2.6, "c": 3.1}, "compliances_at_0_K_per_TPa": {"S11 + S12": 18.5, "S13": -4.1, "S33": 23.2}, "mean_linear_expansion_by_temperature_1e-6_per_K": {"100 K": 24, "200 K": 35, "300 K": 41, "400 K": 44, "500 K": null, "700 K": null, "1000 K": null, "1300 K": null}, "mean_linear_expansion_from_300_to_1000_K_1e-6_per_K": null, "fully_quasi_harmonic_expansion_at_300_K_1e-6_per_K": null, "mean_gruneisen_parameter_at_300_K": 1.52, "mean_frequency_by_half_of_the_modes_cm-1": {"lower": 157, "upper": 1211}, "gruneisen_parameter_by_half_of_the_modes": {"lower": 1.6, "upper": 1.2}, "part_of_mean_expansion_by_half_of_the_modes_1e-6_per_K": {"lower": 33.9, "upper": 6.7}, "thermal_pressure_at_300_K_MPa_per_K": 2.8, "zero_point_swelling_percent_of_volume": 3.4, "volume_at_300_K_Å3_per_atom": 13.6, "density_at_300_K_g_per_cm3": 4.27, "static_bulk_modulus_GPa": 26, "bulk_modulus_at_0_K_GPa": 23, "bulk_modulus_at_300_K_GPa": 21, "heat_capacity_at_constant_pressure_at_300_K_J_per_K_mol_atoms": 15.5, "specific_heat_at_300_K_J_per_g_K": 0.442, "calculated_wavevectors": [{"at": "q = (1/4, 1/4, 0)", "percent_of_zone": 25.0, "modes_as_cm-1_and_gruneisen_parameter": [[33, 1.4], [47, 1.1], [60, 1.2], [123, 2.0], [127, 1.6], [130, 1.7], [146, 1.9], [184, 1.5], [193, 1.06], [389, 2.03], [416, 2.34], [442, 1.7], [846, 0.55], [870, 0.47], [880, 0.5], [898, 0.63], [899, 0.62], [1738, 0.15], [1778, 0.15], [2095, 0.08], [2097, 0.08]]}, {"at": "q = (1/4, 1/4, 1/2)", "percent_of_zone": 50.0, "modes_as_cm-1_and_gruneisen_parameter": [[54, 0.6], [57, 1.3], [73, 1.2], [120, 2.2], [131, 1.7], [147, 1.8], [156, 1.9], [157, 1.6], [185, 1.36], [392, 1.96], [404, 1.85], [417, 2.34], [848, 0.55], [869, 0.47], [882, 0.51], [899, 0.63], [899, 0.62], [1738, 0.15], [1748, 0.14], [2095, 0.08], [2098, 0.08]]}, {"at": "q = (3/4, 1/4, 0)", "percent_of_zone": 25.0, "modes_as_cm-1_and_gruneisen_parameter": [[67, 1.2], [71, 1.1], [72, 0.8], [113, 2.3], [117, 2.4], [134, 2.1], [136, 1.8], [174, 1.48], [212, 1.17], [329, 2.44], [389, 1.9], [418, 2.33], [850, 0.56], [869, 0.47], [884, 0.52], [899, 0.63], [899, 0.62], [1738, 0.14], [1744, 0.15], [2095, 0.08], [2099, 0.08]]}]}, "measured": ["Measured: volume 13.49 Å³/atom (diffraction)."], "ground_state": {"method": "r²SCAN", "program": "dft", "energy_above_hull_meV_per_atom": 0, "magnetic_order": "none"}, "notes_on_the_results": {"notes": ["As a check, a set that samples the zone more coarsely (3 special wavevectors, in supercells of up to 14 atoms) gives a mean coefficient of 40.9 × 10⁻⁶/K and a mean Grüneisen parameter of 1.53, both at 300 K. Along an axis the two sets' coefficients differ by up to 2.2 × 10⁻⁶/K. Both sets were chosen by the learned potentials PET-OMAD and PET-MAD, which give 43.7 and 42.7 × 10⁻⁶/K for the mean coefficient at 300 K, on structures that the potentials relaxed and DFT didn't.", "By 500 K its length along an axis has changed by over 1.7%, beyond which this first-order theory isn't trusted. At face value, and if the crystal stays solid, its mean coefficients in 10⁻⁶/K are 45.5 at 500 K, 47.5 at 700 K, 48.8 at 1000 K, 49.4 at 1300 K and an average of 46.4 from 300 to 1000 K, none of which is counted as a result.", "The full quasi-harmonic approximation, which lets the crystal soften as it swells, gives 51.3 × 10⁻⁶/K, which differs by over 15%, and so isn't counted as a result. In our test on alkali halides it was 30 to 60% above measurement in PBEsol, and 10 to 25% in r²SCAN, while the first-order value was within 10% in both. Here the full approximation takes each frequency as a straight line in the strain. In our test on seven cubic crystals, a fifth to a third of its rise over the first-order value came from that simplification.", "In the coarser set of wavevectors, the Grüneisen parameters of the groups of modes differ by up to 0.07, and their mean frequencies by up to 2%.", "No mode at these wavevectors has a negative Grüneisen parameter.", "In DFT the crystal has no imaginary mode at the wavevectors that were calculated for these numbers, near the volume that zero-point motion gives it. It is stable throughout the zone in the learned potentials PET-OMAD, PET-MAD and PET-OMat, on structures that the potentials relaxed and DFT didn't.", "A separate calculation of its harmonic spectrum, by frozen waves, found no imaginary mode at its own wavevectors."]}, "run_times": {"this_property": ["The learned potential PET-OMAD, relaxation, and quasi-harmonic phonons in supercells (7-atom unit cell): 1.8 min on 4 vCPUs (AMD EPYC).", "The learned potential PET-MAD, relaxation, and quasi-harmonic phonons in supercells (7-atom unit cell): 2.5 min on 4 vCPUs (AMD EPYC).", "The learned potential PET-OMat, relaxation, and quasi-harmonic phonons in supercells (7-atom unit cell): 1.8 min on 4 vCPUs (AMD EPYC).", "r²SCAN single point, 64 runs: from 3 s (7 atoms, 7×7×7 k-mesh) to 28 s (14 atoms, 80 k-points) on 4 vCPUs (Intel Xeon), summing to 16 min.", "r²SCAN single point, 56 runs (28 atoms, 48 k-points): 6 to 37 s each on 16 vCPUs, summing to 13 min.", "Together these used 4.9 vCPU-hours."]}}